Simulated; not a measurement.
{"formula": "Ca2Ru2Ga", "space_group": "Immm", "property": "electric field gradients and quadrupole couplings", "method": {"name": "r²SCAN", "program": "dft", "known_error": "In our tests on 74 crystals, 83 quadrupole couplings of various elements lay typically 10% from the measured ones, and within 25% four times in five, though small ones can be far off."}, "notes": ["The gradients are for atoms at rest. Vzz is the tensor's principal value of largest size. A coupling is the size of eQVzz/h, for the isotope's tabulated quadrupole moment Q (Stone, IAEA, INDC(NDS)-0833, 2021)."], "caution": "Some of these results are doubtful; see the notes after them.", "structure": {"cell": {"a": 4.354, "b": 5.049, "c": 9.431}, "sites": [["Ca", "4i", 0, 0, 0.3031], ["Ru", "4g", 0, 0.2654, 0], ["Ga", "2b", 0, 0.5, 0.5]], "relaxed_in": "r²SCAN", "starting_structure": "a calculated one from the Alexandria database"}, "values": {"sites": {"Ca": {"Vzz_1e21_V_per_m2": -3.3, "asymmetry": 0.55, "isotope": "43Ca", "quadrupole_coupling_size_MHz": 3.26, "highest_NQR_line_MHz": 0.676}, "Ru": {"Vzz_1e21_V_per_m2": 11.5, "asymmetry": 0.21, "isotope": "101Ru", "quadrupole_coupling_size_MHz": 127, "highest_NQR_line_MHz": 37.9}, "Ga": {"Vzz_1e21_V_per_m2": 12.0, "asymmetry": 0.48, "Vzz_axis": "along c", "isotope": "69Ga", "quadrupole_coupling_size_MHz": 49.7, "highest_NQR_line_MHz": 25.8}}}, "ground_state": {"method": "r²SCAN", "program": "dft", "energy_above_hull_meV_per_atom": 22, "magnetic_order": "none"}, "notes_on_the_results": {"notes": ["By Löwdin's projections, Ga's p orbital along the axis of Vzz holds 0.75 electrons, and the two across it 0.85 each on average. These counts move charge from anions to cations, so they compare only between sites with like neighbours, and to about 0.03 electron. In our tests an imbalance of under 0.2 electron followed the gradient poorly.", "At Ca and Ru, a coarser mesh of k-points may change the gradient by up to a quarter, or by 0.04 × 10²¹ V/m² where it is small."]}, "run_times": {"this_property": ["r²SCAN single point with electric field gradients (5 atoms, 4,000 k-points): 16 s on 16 vCPUs (AMD EPYC).", "r²SCAN single point with electric field gradients (5 atoms, 2,000 k-points): 25 s on 4 vCPUs (AMD EPYC).", "r²SCAN single point (5 atoms, 864 k-points): 18 s on 4 vCPUs (AMD EPYC).", "Together these used 7.1 vCPU-minutes."]}}